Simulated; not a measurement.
{"formula": "Ba3Rh2Sn3", "space_group": "Cmcm", "property": "optical response and colour of a metal", "method": {"name": "r²SCAN", "program": "dft", "known_error": "In our tests on 21 metals, its reflectance near 633 nm missed the measured one by 4 percentage points in the median, but by 19 to 28 in copper, TiN and AuAl₂, and in an earlier test by 38 in VN."}, "notes": ["The spectrum is that of independent particles, without local fields or spin–orbit coupling. The free electrons' damping isn't calculated, but taken as 0.1 eV. The transitions between bands are smeared by 0.1 eV, and their lifetimes, which would smooth peaks and dips, are left out.", "A reflectance is a flat surface's at normal incidence, and the colour is that of its mirror reflection in daylight. They and ε are means over polarisations. The film is free-standing and has that mean ε, and the sunlight is AM1.5G. The sphere is far smaller than the wavelength, and a value for a range is a mean over photon energy.", "The lowest plasmon is taken as the first energy at which ε₁ rises through zero with an ε₂ under 2, or under 5 if that zero is sharp. The strongest peak of energy loss can lie far higher. Over 8 eV ε₁ often grazes zero, so the plasmon can be many eV wide, and another zero could have counted. Its energy hasn't been tested against measurement."], "values": {"unscreened_plasma_energy_of_free_electrons_eV": 2.75, "least_unscreened_plasma_energy_over_polarisations_eV": 1.73, "polarisation_of_plasmon_and_onset": "along a", "lowest_plasmon_eV": 10.73, "interband_onset_eV": null, "reflectance_percent": {"450 nm": 42, "550 nm": 43, "633 nm": 49, "650 nm": 49}, "permittivity_at_633_nm": {"ε1": -1.2, "ε2": 12}, "interband_ε2": {"0.5 eV": 53, "0.75 eV": 37, "1 eV": 23, "1.25 eV": 17, "1.5 eV": 14, "2 eV": 12, "3 eV": 7.3, "5 eV": 5.1}, "plasmonic_quality_−ε1/ε2_at_633_nm": 0.1, "colour_CIELAB": {"L*": 72, "a*": 4, "b*": 3, "C*": 5}, "sunlight_absorbed_by_an_opaque_piece_percent": 48, "daylight_through_a_10_nm_film_percent": 41, "width_of_hyperbolic_range_eV": 0.0, "absorption_of_a_small_sphere_in_water_um2_per_um3": {"400 to 700 nm": 25, "700 to 1350 nm": 8.2}, "mean_interband_ε2_from_800_to_2500_nm": 27}, "structure": {"cell": {"a": 4.639, "b": 12.428, "c": 16.766}, "sites": [["Ba", "4c", 0, 0.1474, 0.25], ["Ba", "8f", 0, 0.4461, 0.1053], ["Rh", "8f", 0, 0.2645, 0.6079], ["Sn", "4c", 0, 0.8469, 0.25], ["Sn", "8f", 0, 0.1746, 0.0388]], "relaxed_in": "r²SCAN", "starting_structure": "a calculated one from the Alexandria database"}, "ground_state": {"method": "r²SCAN", "program": "dft", "energy_above_hull_meV_per_atom": 78, "magnetic_order": "none"}, "notes_on_the_results": {"notes": ["The free electrons' plasma energy is 2.75 eV (3.7 along a, 1.7 along b and 2.4 along c). The plasmon is given for light polarised along a, where the crystal conducts best. That polarisation's ε₁ first rises through zero at 3.32 eV, but with an ε₂ of 6.2 that is too damped to count as a plasmon. The lowest zero that is sharp, or has little loss, is the plasmon at 10.73 eV.", "For light polarised along a, the ε₂ of the transitions between bands is already over 1 at 0.3 eV, the lowest energy that is looked at, so no onset is given. A clear window, in which it stays under 1 just above the plasmon, is looked for only where the plasmon lies under 5 eV.", "At 633 nm, by axis, ε is −4.9 + 11i along a, 3.0 + 13i along b and −1.7 + 12i along c. Depending on the polarisation, it reflects 55% along a, 43% along b and 48% along c, a contrast of 12 points.", "The absorption of a small sphere of it in water has no strong, clear peak between 0.5 and 5 eV, but rises to 69 μm² per μm³ by 5 eV. The sphere's plasmon needs ε₁ near −3.5 and a small ε₂.", "From 3.47 eV to 6.37 eV, ε₁ is negative for one polarisation and positive for another, and that is the widest of several such stretches. But to count as hyperbolic it has to be larger in size than ε₂ in both, and no such range is 0.05 eV wide. Within that stretch it comes nearest at 3.87 eV, where ε is −0.99 + 5.6i along a, 1.6 + 8.7i along b and 0.34 + 7.3i along c."]}, "run_times": {"this_property": ["r²SCAN single point with independent-particle optics (16 atoms, 180 k-points, 290 bands, k·p interpolation between the k-points): 2.9 min on 16 vCPUs (Intel Xeon)."]}}